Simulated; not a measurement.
{"formula": "Nb2VRu9", "space_group": "P4/mmm", "property": "Bader charges", "method": {"name": "r²SCAN, with Bader's analysis of the density", "program": "our DFT code", "known_error": "In our tests on over 100 crystals, our DFT code's and VASP's mean charges of an element differed by 0.01 e in the median, and by about 0.3 e at most, in perchlorates, where our DFT code's match a calculation with all the electrons."}, "notes": ["Sites are numbered by element in the order of the structure's list, and are given only where an element's atoms differ by 0.05 e or more.", "A Bader charge is not an oxidation state: in a salt it's usually smaller, and in an alloy it also counts how the atoms share the space.", "Our own script averages the atoms' charges, and gives any maximum of the density on a bond between two like atoms of a non-metal or metalloid to those atoms.", "Electrons between the atoms, as in an electride, count as an atom's unless the density has a maximum there."], "values": {"mean_charges_e": {"Nb": 1.36, "V": 1.19, "Ru": -0.43}, "charges_of_unlike_sites_e": {"Ru1": -0.36, "Ru2": -0.45, "Ru3": -0.47, "Ru4": -0.42}, "mean_basin_volumes_Å3": {"Nb": 11.9, "V": 9.1, "Ru": 15.2}}, "structure": {"cell": {"a": 3.841, "c": 11.517}, "sites": [["Nb", "2g", 0, 0, 0.332], ["V", "1a", 0, 0, 0], ["Ru", "1c", 0.5, 0.5, 0], ["Ru", "2e", 0, 0.5, 0.5], ["Ru", "2h", 0.5, 0.5, 0.33], ["Ru", "4i", 0, 0.5, 0.158]], "relaxed_in": "r²SCAN", "starting_structure": "a calculated one from the Alexandria database"}, "ground_state": {"method": "r²SCAN", "program": "our DFT code", "energy_above_hull_meV_per_atom": 81, "magnetic_order": "none"}, "run_times": {"this_property": ["Our DFT code, r²SCAN single point with Bader charges (12 atoms, 486 k-points): 51 s on 4 vCPUs (Intel Xeon)."]}}